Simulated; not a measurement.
{"formula": "Y2ScMgC", "space_group": "P4/mmm", "property": "orbital make-up of the electronic states", "method": {"name": "r²SCAN, with Löwdin's projections of the states", "program": "our DFT code", "known_error": "In our tests on 61 crystals, our DFT code and VASP agreed within 0.05 eV on a centre and 1 point on a share nine times in ten, but another choice of orbitals often changes a share by 10 to 60% of itself, and typically moves a centre by 0.1 eV, or by 0.3 for an early metal's d and 0.7 for a metal's p."}, "notes": ["Our DFT code projects the states on free atoms' orbitals, made orthogonal by Löwdin's method, and our own script averages over energy, so counts and shares are approximate.", "A shell's centre is the mean energy of the middle 80% of its filled states, over all its element's atoms, and its marks are the means around their 10% and 90% points. Its count includes its share of the bonds, so a formally empty shell has one too.", "Energies are from the Fermi level, and states are counted down to −17 eV. A shell may have gaps between its marks, so its centre is a mean and needn't be a level. Weight in a distant band can pull a mark far out, and the centre too.", "Densities of states are of both spins, and are converged to about 5%, except beside narrow peaks and in dips. Those at the Fermi level are averaged over about 0.1 eV, so beside a steep edge they take in its tail.", "The rest of the states lies in shells that aren't named, such as most elements' outer s, or in no orbital, as between the atoms. Most metals' empty p shells aren't projected on, so their neighbours' counts and shares take in part of that weight.", "The d shells of Y and Sc are wide enough to take in part of the neighbours' states, so their weight in the filled states and at the Fermi level can be too high."], "caution": "The crystal's structure or ground state is in some doubt; see the notes after the results.", "structure": {"cell": {"a": 5.04, "c": 4.538}, "sites": [["Y", "2e", 0, 0.5, 0.5], ["Sc", "1a", 0, 0, 0], ["Mg", "1c", 0.5, 0.5, 0], ["C", "1b", 0, 0, 0.5]], "relaxed_in": "r²SCAN", "starting_structure": "a calculated one from the Alexandria database"}, "values": {"filled_shells": {"Y 4d": {"electrons_per_atom": 2.2, "centre_eV": -1.32, "lower_mark_eV": -4.6, "upper_mark_eV": -0.2}, "Sc 3d": {"electrons_per_atom": 1.7, "centre_eV": -1.28, "lower_mark_eV": -4.7, "upper_mark_eV": -0.2}, "C 2p": {"electrons_per_atom": 3.5, "centre_eV": -1.95, "lower_mark_eV": -3.3, "upper_mark_eV": -0.9}}, "states_at_the_fermi_level_per_eV_per_atom": 0.83, "mean_states_per_eV_per_atom_in_ranges_from_the_fermi_level": {"−1.5 to 0 eV": 0.83, "−0.3 to 0 eV": 1.15, "0 to 0.3 eV": 0.49, "0 to 1.5 eV": 0.6}, "shares_at_the_fermi_level_percent": {"Y 4d": 55, "Sc 3d": 19, "C 2p": 1, "the rest": 25}, "states_at_the_fermi_level_per_eV_per_atom_of_its_element": {"Y 4d": 1.14, "Sc 3d": 0.79, "C 2p": 0.049}}, "ground_state": {"method": "r²SCAN", "program": "our DFT code", "energy_above_hull_meV_per_atom": 17, "magnetic_order": "ferromagnetic", "kind_of_order_is_decided_in_this_method": false}, "notes_on_the_results": {"notes": ["Within 1.5 eV of the Fermi level the density of states, per eV and atom and averaged over about 0.1 eV, is highest (1.26) at −0.20 eV. It stays above half of that from −1.28 to +0.08 eV. Within 1.5 eV of the Fermi level it is lowest (0.34) at +0.25 eV.", "The remaining notes are on the crystal's structure and ground state.", "The magnetic order is undecided, since the lowest states are too close to rank with confidence. DFT often gives a metal weak moments that the real one lacks, so this one's may not be real."]}, "run_times": {"this_property": ["Our DFT code, r²SCAN single point with density of states (5 atoms, 392 k-points, 2,535-point k-mesh for the density of states, spin-polarised): 13 s on 16 vCPUs (AMD EPYC)."]}}